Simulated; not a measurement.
{"subject": "A step of wet etching: the Si–H bond of Si(OSiH₃)₃–H, attacked in water by HO₂⁻, keeping its O–O bond, with 3 further water molecules", "context": "The cluster is a free molecule that stands for one site of silicon's native oxide, with no lattice to hold it. The etchant is met in the SC-1 clean. Clusters and etchants are crossed systematically, so this needn't be a workable etch, and one step's rate isn't a film's etch rate.", "cluster_smiles": "[SiH3]O[Si:1](O[SiH3])(O[SiH3])[H:2]", "etchant_smiles": "[O-:3]O", "numbered_atoms": "1 is the centre, 2 leaves it, and 3 or an atom like it attacks. Protons on N, O, S and halogens are free to move, so the names are of the starting forms.", "total_charge": -1, "method": {"search": "A learned potential (OrbMol-v2), with a correction for the solvent that we fitted to DFT, searched at random for the complexes, intermediates and saddles, with protons passing directly or by way of the other molecules. It kept only paths on which the named etchant breaks the named bond, though a water may bind the centre too, and which leave the cluster's other bonds whole. So an attack by another of the molecules, on another bond or on a capping group may be faster. Most of that search ran on a quicker network that we taught to copy the potential, which then refined the lowest. All structures are closed shells, so no path by way of radicals, or of the solid's own electrons and holes, was searched.", "structures_and_vibrations": "B3LYP-D4 in PySCF, in a C-PCM continuum of water with SMD's radii (but at least 2 Å for metals), then converged the lowest candidates, followed each saddle downhill to both its ends by relaxations in short steps, and gave the vibrations, by differences of its forces. Its basis is def2-SVP on H to F, and def2-TZVP on heavier atoms without the main groups' f functions, with diffuse functions on N, chalcogens and halogens. Every structure, vibration and energy here is from DFT or beyond. ", "energies": "Final energies are single points by PySCF, in the def2-TZVPD basis with density fitting, in SMD's continuum of water at 25 °C, with SMD18's radii for Br and I and at least 2 Å for each metal. Elements past Kr have def2's scalar-relativistic core potentials, and there is no other relativity, no spin–orbit coupling and no counterpoise correction. The second continuum is C-PCM, with 1.2 times the van der Waals radii (1.32 Å for H, and at least 2.4 Å for metals) and no surface tensions. The values in a vacuum are on the same structures. There most ions with two or more negative charges don't bind their last electrons, which only the basis holds in. CCSD(T) is a composite estimate of its basis limit in a vacuum, with ωB97M-V's solvation energy added: Hartree–Fock in quadruple zeta, MP2's correlation extrapolated from triple and quadruple zeta (both by PySCF), and Psi4's DLPNO-CCSD(T) less its local MP2 in triple zeta, with its normal cut-offs, but for a tight one on pairs and looser ones on triples. The bases are jun-cc-pV(n+d)Z for H, B to F and Al to Cl, cc-pwCVnZ for the d block, and aug-cc-pwCVnZ less its highest diffuse shell for the heavier p block, with core potentials from Cu on. The d block's outer cores and the heavier p block's d shells are correlated, and other cores are frozen. On 14 small reactions of ours, the local approximation was 0.014 eV (0.6% of their mean size) from canonical CCSD(T) on average, and at most 0.04 eV (3%), and bound every complex a little too weakly.", "charges_and_bond_orders": "Charges, Wiberg's bond orders (both in intrinsic atomic orbitals) and frontier levels are ωB97M-V's in SMD. Atoms are numbered by their lines in that point's own structure, and angles are in degrees.", "free_energies": "A free energy adds to each method's energy the zero-point and thermal terms of a rigid rotor and harmonic oscillator, with Grimme's free-rotor entropy for soft modes, at 1 mol/L. Each state is the lowest arrangement that was found for it, with no symmetry number or entropy of conformers, so values are for one bond. Changes of conformer and of hydrogen bonds, the moves of protons away from an intermediate's centre or within the reactants' and products' complexes, and a metal's uptake of water are all taken to be fast.", "barriers_and_rates": "The barrier is the largest rise in free energy along the path, from the separate reactants, their complex, or any intermediate that is reached before that rise's top. B3LYP-D4, with estimated thermal terms, judges which minima off the path are so reached. But where such a minimum seemed deep enough to raise the barrier, and its way in lay within about 30 kJ/mol of that top, ωB97M-V at 25 °C settles it for all methods. Every method's barrier is along the path that is lowest by ωB97M-V, which needn't be its own lowest. Rates are Eyring's, with no tunnelling or recrossing. The continuum is that of pure water at 25 °C at every temperature, which is a rough stand-in for a hot or concentrated bath, and its own entropy is counted in the energy. Bringing molecules together costs a gas's entropy here, so a barrier from the separate reactants probably grows too fast with temperature, by roughly 15 kJ/mol in 100 K, and these rates give no reliable activation energy."}, "known_errors": "These calculations missed their check against measurements, in every method. On 31 measured rates of molecules in water, ωB97M-V's barriers are 13 kJ/mol (17%) off on average, which is over a hundredfold in rate. It orders 49 of 53 clearly different pairs of molecules' rates rightly, but its differences are about as far off as the measured ones are large. Against 19 etch rates of Si, Ge and their compounds, each taken as one site's barrier, it's 27 kJ/mol (30%) off, and orders only 16 of 21 clear pairs rightly, so it doesn't predict selectivities. Its 22 activation energies are 30 kJ/mol (51%) too low on average. No molecule tested an oxidation, fluoride's attack on Si, or any bond of Si or Ge but Si–O, and nothing tested HfO₂, ZrO₂, a low-k film or any III–V compound but AlN. For Si–Si and Si–H bonds, ωB97M-V's barriers are 4 kJ/mol (5%) off on average against five etch rates of silicon, in baths with no oxidant. In our own tests, three new searches in place of the one, with an earlier and less thorough way of following them up, moved 102 barriers by 4 kJ/mol (6%) on average, 13 of them by over 10, and by at most 26. Converging and vibrating the structures again in a triple-zeta basis on every atom moved 21 smaller cases' barriers by 1.2 kJ/mol (1.4%) on average, and by at most 4. The forces leave out the grid's response. Adding it, on a finer grid, moved 34 structures' free energies by 0.3 kJ/mol on average (0.4% of a typical barrier), and by at most 3.", "separate_reactants": {"about": "The zero of every level is the cluster alone at 1 mol/L, and the etchant together with its waters at 1 mol/L, each in the continuum. The etchant's waters are arranged as in a further search, for forms with fewer hydrogen bonds, whose softer vibrations lower the free energy. ", "cluster": {"centre": "Si3", "centre's_charge": 1.69, "centre's_neighbours": [{"atoms": "Si3–H11", "group": "H, which leaves", "length_ang": 1.463, "bond_order": 0.85, "charge": -0.19}, {"atoms": "Si3–O2", "group": "O(Si)", "length_ang": 1.627, "bond_order": 0.73, "charge": -1.02, "hydrogen_bonds_accepted": 0, "angle_from_the_leaving_atom": 109}, {"atoms": "Si3–O4", "group": "O(Si)", "length_ang": 1.628, "bond_order": 0.73, "charge": -1.02, "hydrogen_bonds_accepted": 0, "angle_from_the_leaving_atom": 109}, {"atoms": "Si3–O6", "group": "O(Si)", "length_ang": 1.628, "bond_order": 0.73, "charge": -1.02, "hydrogen_bonds_accepted": 0, "angle_from_the_leaving_atom": 109}], "highest_filled_eV": -10.949, "lowest_empty_eV": 0.882}, "etchant_with_its_waters": {"molecules": "HO₂⁻ + 3 H₂O", "highest_filled_eV": -8.871, "imaginary_modes_counted_as_real_per_cm": ["54i"]}}, "mechanism": "associative: the centre takes a new group, and the bond breaks afterwards", "lowest_path_found": [{"point": "the reactants' complex", "molecules": "Si₄H₁₀O₃ + HO₂⁻ + 3 H₂O", "free_energy_at_25_C_kJ_per_mol": {"ωB97M-V": 39.1, "PBE0-D3(BJ)": 42.0, "r²SCAN-D4": 37.1, "LC-ωPBE-D3(BJ)": 42.6, "ωB97M-V in C-PCM": 44.3}, "energy_without_thermal_terms_by_ωB97M-V_kJ_per_mol": -33.2, "centre": "Si3", "centre's_charge": 1.69, "centre's_neighbours": [{"atoms": "Si3–H8", "group": "H, which leaves", "length_ang": 1.466, "bond_order": 0.84, "charge": -0.2}, {"atoms": "Si3–O2", "group": "O(Si)", "length_ang": 1.618, "bond_order": 0.75, "charge": -1.01, "hydrogen_bonds_accepted": 0, "angle_from_the_leaving_atom": 109}, {"atoms": "Si3–O4", "group": "O(Si)", "length_ang": 1.622, "bond_order": 0.74, "charge": -1.01, "hydrogen_bonds_accepted": 0, "angle_from_the_leaving_atom": 108}, {"atoms": "Si3–O6", "group": "O(Si)", "length_ang": 1.642, "bond_order": 0.7, "charge": -1.01, "hydrogen_bonds_accepted": 1, "angle_from_the_leaving_atom": 109}]}, {"point": "saddle 1", "what": "Between the two ends of its descents, Si3–O9 forms.", "unstable_mode_per_cm": "69i", "that_mode_mostly_changes": ["Si3–O9"], "free_energy_at_25_C_kJ_per_mol": {"ωB97M-V": 50.7, "PBE0-D3(BJ)": 56.8, "r²SCAN-D4": 48.1, "LC-ωPBE-D3(BJ)": 56.4, "ωB97M-V in C-PCM": 52.4}, "energy_without_thermal_terms_by_ωB97M-V_kJ_per_mol": -27.3, "centre": "Si3", "centre's_charge": 1.64, "centre's_neighbours": [{"atoms": "Si3–H8", "group": "H, which leaves", "length_ang": 1.459, "bond_order": 0.85, "charge": -0.19}, {"atoms": "Si3–O2", "group": "O(Si)", "length_ang": 1.656, "bond_order": 0.69, "charge": -1.02, "hydrogen_bonds_accepted": 0, "angle_from_the_leaving_atom": 106}, {"atoms": "Si3–O4", "group": "O(Si)", "length_ang": 1.637, "bond_order": 0.71, "charge": -1.0, "hydrogen_bonds_accepted": 1, "angle_from_the_leaving_atom": 116}, {"atoms": "Si3–O6", "group": "O(Si)", "length_ang": 1.638, "bond_order": 0.72, "charge": -1.0, "hydrogen_bonds_accepted": 1, "angle_from_the_leaving_atom": 113}, {"atoms": "Si3–O9", "group": "O(O)", "length_ang": 2.665, "bond_order": 0.11, "charge": -0.56, "hydrogen_bonds_accepted": 2, "angle_from_the_leaving_atom": 72}]}, {"point": "intermediate 1", "what": "an adduct", "molecules": "Si₄H₁₁O₅⁻ + 3 H₂O", "free_energy_at_25_C_kJ_per_mol": {"ωB97M-V": 11.9, "PBE0-D3(BJ)": 19.6, "r²SCAN-D4": 10.1, "LC-ωPBE-D3(BJ)": 19.6, "ωB97M-V in C-PCM": 5.0}, "energy_without_thermal_terms_by_ωB97M-V_kJ_per_mol": -76.0, "centre": "Si3", "centre's_charge": 1.6, "centre's_neighbours": [{"atoms": "Si3–H8", "group": "H, which leaves", "length_ang": 1.486, "bond_order": 0.8, "charge": -0.23}, {"atoms": "Si3–O2", "group": "O(Si)", "length_ang": 1.77, "bond_order": 0.52, "charge": -1.01, "hydrogen_bonds_accepted": 1, "angle_from_the_leaving_atom": 91}, {"atoms": "Si3–O4", "group": "O(Si)", "length_ang": 1.666, "bond_order": 0.67, "charge": -1.0, "hydrogen_bonds_accepted": 0, "angle_from_the_leaving_atom": 121}, {"atoms": "Si3–O6", "group": "O(Si)", "length_ang": 1.683, "bond_order": 0.65, "charge": -1.01, "hydrogen_bonds_accepted": 0, "angle_from_the_leaving_atom": 125}, {"atoms": "Si3–O10", "group": "O(O)", "length_ang": 1.827, "bond_order": 0.5, "charge": -0.54, "hydrogen_bonds_accepted": 1, "angle_from_the_leaving_atom": 81}]}, {"point": "saddle 2", "what": "Between the two ends of its descents, Si3–H8 breaks and H23 moves from O10 to H8.", "unstable_mode_per_cm": "838i", "that_mode_mostly_changes": ["O10–H23", "H8–H23", "Si3–H8"], "free_energy_at_25_C_kJ_per_mol": {"ωB97M-V": 63.0, "PBE0-D3(BJ)": 58.0, "r²SCAN-D4": 44.0, "LC-ωPBE-D3(BJ)": 66.8, "ωB97M-V in C-PCM": 57.6}, "energy_without_thermal_terms_by_ωB97M-V_kJ_per_mol": -12.1, "centre": "Si3", "centre's_charge": 1.79, "centre's_neighbours": [{"atoms": "Si3–H8", "group": "H₂, which leaves", "length_ang": 1.984, "bond_order": 0.24, "charge": -0.27}, {"atoms": "Si3–O2", "group": "O(Si)", "length_ang": 1.675, "bond_order": 0.63, "charge": -1.0, "hydrogen_bonds_accepted": 1, "angle_from_the_leaving_atom": 175}, {"atoms": "Si3–O4", "group": "O(Si)", "length_ang": 1.641, "bond_order": 0.7, "charge": -1.01, "hydrogen_bonds_accepted": 0, "angle_from_the_leaving_atom": 84}, {"atoms": "Si3–O6", "group": "O(Si)", "length_ang": 1.647, "bond_order": 0.69, "charge": -1.01, "hydrogen_bonds_accepted": 0, "angle_from_the_leaving_atom": 83}, {"atoms": "Si3–O9", "group": "O(O)", "length_ang": 1.687, "bond_order": 0.71, "charge": -0.57, "hydrogen_bonds_accepted": 0, "angle_from_the_leaving_atom": 82}], "other_changing_bonds": [{"atoms": "H8–H23", "length_ang": 0.979, "bond_order": 0.47}, {"atoms": "O10–H23", "length_ang": 1.255, "bond_order": 0.38}]}, {"point": "the products' complex", "molecules": "Si₄H₉O₅⁻ + H₂ + 3 H₂O", "free_energy_at_25_C_kJ_per_mol": {"ωB97M-V": -57.8, "PBE0-D3(BJ)": -45.0, "r²SCAN-D4": -64.4, "LC-ωPBE-D3(BJ)": -44.9, "ωB97M-V in C-PCM": -64.6}, "energy_without_thermal_terms_by_ωB97M-V_kJ_per_mol": -110.3, "centre": "Si3", "centre's_charge": 1.93, "centre's_neighbours": [{"atoms": "Si3–H8", "group": "H₂, which leaves", "length_ang": 3.586, "bond_order": 0, "charge": 0.0}, {"atoms": "Si3–O2", "group": "O(Si)", "length_ang": 1.625, "bond_order": 0.73, "charge": -1.01, "hydrogen_bonds_accepted": 0}, {"atoms": "Si3–O4", "group": "O(Si)", "length_ang": 1.624, "bond_order": 0.72, "charge": -1.01, "hydrogen_bonds_accepted": 0}, {"atoms": "Si3–O6", "group": "O(Si)", "length_ang": 1.625, "bond_order": 0.72, "charge": -1.01, "hydrogen_bonds_accepted": 0}, {"atoms": "Si3–O9", "group": "O(O)", "length_ang": 1.643, "bond_order": 0.69, "charge": -0.63, "hydrogen_bonds_accepted": 0}]}], "barrier": {"at_25_C_kJ_per_mol": {"ωB97M-V": 63.0, "PBE0-D3(BJ)": 58.0, "r²SCAN-D4": 48.1, "LC-ωPBE-D3(BJ)": 66.8, "ωB97M-V in C-PCM": 57.6}, "range_over_the_methods_kJ_per_mol": 18.7, "that_range_as_percent_of_ωB97M-V's_barrier": 30, "by_ωB97M-V_it_runs": "from the separate reactants to saddle 2", "its_parts_by_ωB97M-V_kJ_per_mol": {"energy_in_a_vacuum": -70.0, "the_continuum": 57.9, "zero_point_energy": 5.8, "thermal_enthalpy": -7.1, "minus_T_times_entropy": 76.5}, "the_same_rise_by_the_structures'_B3LYP-D4_kJ_per_mol": 76.1}, "rates": [{"celsius": 25, "barrier_by_ωB97M-V_kJ_per_mol": 63.0, "log10_of_the_rate_per_second_with_1_mol_per_L_of_etchant": {"ωB97M-V": 1.8, "PBE0-D3(BJ)": 2.6, "r²SCAN-D4": 4.4, "LC-ωPBE-D3(BJ)": 1.1, "ωB97M-V in C-PCM": 2.7}, "log10_of_the_dilute_rate_constant_from_the_separate_reactants_by_ωB97M-V_L_per_mol_s": 1.8}, {"celsius": 80, "barrier_by_ωB97M-V_kJ_per_mol": 76.0, "log10_of_the_rate_per_second_with_1_mol_per_L_of_etchant": {"ωB97M-V": 1.6, "PBE0-D3(BJ)": 2.4, "r²SCAN-D4": 3.9, "LC-ωPBE-D3(BJ)": 1.1, "ωB97M-V in C-PCM": 2.4}}], "net_reaction": {"about": "That bond's reaction with the neutral reagent, between separate molecules in the continuum with no explicit water, each at 1 mol/L but for water, which is pure. Against eight measured equilibria, ωB97M-V's net reactions are 28 kJ/mol (109%) too favourable for the four in which HF replaces a borate's OH, and 6 (47%) off on average for the rest.", "smiles": "OO + [SiH3]O[SiH](O[SiH3])O[SiH3] >> OO[Si](O[SiH3])(O[SiH3])O[SiH3] + [H][H]", "free_energy_at_25_C_kJ_per_mol": {"ωB97M-V": -60.7, "PBE0-D3(BJ)": -51.0, "r²SCAN-D4": -68.9, "LC-ωPBE-D3(BJ)": -53.6, "CCSD(T)": -61.0, "ωB97M-V in C-PCM": -69.6}, "energy_without_thermal_terms_by_ωB97M-V_kJ_per_mol": -62.1}, "starts_in_the_search": 8243, "series": ["Si–H, with SiH₃ or OSiH₃ on the centre, in which what changes is the number of OSiH₃ groups on the centre", "Si(OSiH₃)₃–H with each etchant"], "structures_ang": {"the separate cluster": ["Si 1.276 -0.475 -2.249", "O 0.045 0.480 -1.705", "Si -1.075 0.769 -0.561", "O -0.399 1.595 0.669", "Si 0.950 1.862 1.581", "O -1.669 -0.642 -0.009", "Si -1.509 -1.902 1.044", "H 1.302 -1.741 -1.478", "H 2.558 0.246 -2.074", "H 1.051 -0.760 -3.684", "H -2.163 1.560 -1.137", "H 2.108 1.162 0.973", "H 0.714 1.347 2.949", "H 1.207 3.319 1.628", "H -1.102 -3.111 0.291", "H -2.815 -2.134 1.702", "H -0.480 -1.574 2.061"], "the reactants' complex": ["Si 1.724 2.231 1.040", "O 1.102 0.905 1.799", "Si 0.944 -0.702 1.912", "O 2.101 -1.488 1.092", "Si 2.894 -1.904 -0.291", "O -0.535 -1.115 1.331", "Si -1.305 -2.422 0.654", "H 1.031 -1.089 3.323", "O -2.087 1.221 0.642", "O -1.827 1.192 -0.797", "O -1.653 3.718 -1.477", "O 0.582 0.299 -1.440", "O -3.593 -0.443 -1.809", "H 0.686 2.877 0.210", "H 2.164 3.175 2.094", "H 2.886 1.847 0.207", "H 1.933 -2.448 -1.279", "H 3.595 -0.729 -0.854", "H 3.881 -2.950 0.065", "H -1.130 -2.390 -0.815", "H -2.738 -2.325 1.003", "H -0.721 -3.670 1.200", "H -1.537 0.484 0.971", "H -0.322 0.625 -1.148", "H -1.713 2.746 -1.206", "H -0.781 4.003 -1.167", "H 0.415 -0.592 -1.778", "H -2.899 0.181 -1.414", "H -3.097 -1.233 -2.067"], "saddle 1": ["Si -1.145 2.676 -2.102", "O 0.192 2.003 -1.418", "Si 0.610 0.585 -0.669", "O -0.719 -0.348 -0.870", "Si -1.266 -1.775 -1.493", "O 0.868 1.017 0.890", "Si 0.454 2.199 1.969", "H 1.823 0.131 -1.341", "O 1.382 -1.680 0.503", "O 2.543 -1.221 1.266", "O -2.375 -0.094 1.658", "O 2.439 -2.798 -1.602", "O -0.385 -1.832 2.384", "H -2.264 2.724 -1.129", "H -0.794 4.052 -2.520", "H -1.572 1.893 -3.289", "H -0.553 -2.080 -2.755", "H -2.712 -1.605 -1.764", "H -1.071 -2.879 -0.527", "H -0.786 2.884 1.538", "H 1.560 3.183 2.052", "H 0.255 1.565 3.290", "H 2.304 -0.289 1.426", "H -1.664 -0.714 1.960", "H -2.103 0.133 0.756", "H 2.563 -2.075 -2.234", "H 2.031 -2.356 -0.787", "H 0.308 -1.779 1.632", "H 0.077 -1.519 3.175"], "intermediate 1": ["Si 1.380 -1.731 2.079", "O 1.012 -0.468 1.102", "Si 0.157 -0.426 -0.448", "O -0.156 -2.062 -0.411", "Si -1.013 -3.270 -1.102", "O -1.100 0.506 0.173", "Si -1.559 0.922 1.697", "H 1.365 0.115 -1.123", "O -1.974 -0.430 -2.194", "O -0.541 -0.177 -2.117", "O -0.304 2.475 -2.624", "O 0.647 3.636 -0.243", "O 2.285 1.930 1.304", "H 2.127 -1.186 3.242", "H 2.247 -2.730 1.401", "H 0.175 -2.430 2.593", "H -0.461 -4.550 -0.587", "H -0.894 -3.271 -2.580", "H -2.446 -3.194 -0.725", "H -0.593 1.841 2.341", "H -1.738 -0.273 2.558", "H -2.865 1.616 1.574", "H -2.295 0.062 -1.409", "H -0.378 1.493 -2.492", "H 0.329 2.582 -3.349", "H 0.359 3.174 -1.060", "H 1.212 2.997 0.243", "H 1.871 1.031 1.274", "H 3.150 1.817 0.882"], "saddle 2": ["Si 2.070 2.707 0.977", "O 1.236 1.520 0.198", "Si 0.121 0.369 0.688", "O 0.793 -0.967 0.014", "Si 0.414 -2.564 -0.155", "O 0.296 0.523 2.318", "Si -0.409 -0.097 3.676", "H -1.321 -0.890 1.209", "O -1.160 1.124 -0.111", "O -2.438 0.441 -0.105", "O 1.812 1.218 -2.578", "O -2.451 -0.667 -2.532", "O 0.065 -0.703 -3.576", "H 1.151 3.603 1.723", "H 2.784 3.489 -0.059", "H 3.059 2.131 1.921", "H 0.314 -3.223 1.169", "H 1.517 -3.179 -0.928", "H -0.859 -2.741 -0.890", "H -0.291 -1.574 3.710", "H 0.320 0.482 4.828", "H -1.839 0.287 3.753", "H -2.009 -0.447 0.671", "H 1.619 1.318 -1.625", "H 1.188 0.523 -2.889", "H -3.028 -0.118 -3.084", "H -0.845 -0.704 -3.181", "H -2.477 -0.244 -1.625", "H 0.370 -1.620 -3.517"], "the products' complex": ["Si -1.363 -0.167 3.033", "O -0.608 0.977 2.112", "Si 0.012 1.134 0.618", "O -0.207 2.668 0.133", "Si 0.626 3.999 -0.371", "O 1.613 0.858 0.643", "Si 2.689 -0.353 0.959", "H 1.348 0.833 -2.697", "O -0.788 0.198 -0.471", "O -0.469 -1.128 0.140", "O -2.770 -2.336 -0.124", "O 0.595 -2.192 -2.007", "O -2.037 -2.776 -2.803", "H -0.491 -1.343 3.252", "H -2.641 -0.582 2.411", "H -1.648 0.475 4.339", "H 1.384 3.689 -1.606", "H -0.363 5.067 -0.642", "H 1.565 4.439 0.689", "H 2.907 -1.178 -0.250", "H 3.966 0.293 1.345", "H 2.207 -1.201 2.073", "H 2.078 0.619 -2.703", "H -1.084 -2.580 -2.656", "H -3.464 -1.692 0.077", "H 0.239 -1.785 -1.152", "H 1.028 -1.457 -2.466", "H -1.898 -1.845 0.034", "H -2.426 -2.635 -1.911"]}, "run_times": ["search by a learned potential (OrbMol-v2) plus a model of solvation (29 atoms): 854 s on 32 vCPUs (AMD EPYC).", "convergence of saddles, with the descents to their ends, by B3LYP-D4 in C-PCM water, in PySCF, 2 runs (29 atoms): 839 to 984 s each on 16 vCPUs (AMD EPYC).", "relaxation of the lowest candidates by B3LYP-D4 in C-PCM water, in PySCF, 3 runs (29 atoms): 419 to 544 s each on 16 vCPUs (AMD EPYC).", "vibrations by B3LYP-D4 in C-PCM water, in PySCF, 5 runs (29 atoms): 565 to 724 s each on 32 vCPUs (AMD EPYC).", "search by a learned potential (OrbMol-v2) plus a model of solvation, 3 runs (12 to 19 atoms): 221 to 329 s each on 16 vCPUs (AMD EPYC).", "relaxation of the lowest candidates by B3LYP-D4 in C-PCM water, in PySCF, 2 runs (17 to 19 atoms): 175 to 329 s each on 8 vCPUs (AMD EPYC, Intel Xeon).", "vibrations by B3LYP-D4 in C-PCM water, in PySCF, 2 runs (17 to 19 atoms): 191 to 369 s each on 16 vCPUs (AMD EPYC).", "relaxation of the lowest candidates by B3LYP-D4 in C-PCM water, in PySCF, 3 runs (2 to 12 atoms): 12 to 139 s each on 4 vCPUs (AMD EPYC).", "vibrations by B3LYP-D4 in C-PCM water, in PySCF, 3 runs (2 to 12 atoms): 4 to 170 s each on 4 vCPUs (AMD EPYC).", "search by a learned potential (OrbMol-v2) plus a model of solvation, 2 runs (2 to 4 atoms): 13 to 60 s each on 4 vCPUs (AMD EPYC).", "def2-TZVPD single points in PySCF, in four functionals in SMD water, and in ωB97M-V also in C-PCM and a vacuum, 5 runs (29 atoms): 567 to 985 s each on 8 vCPUs (AMD EPYC, Intel Xeon).", "def2-TZVPD single points in PySCF, in four functionals in SMD water, and in ωB97M-V also in C-PCM and a vacuum, 5 runs (2 to 19 atoms): 5 to 300 s each on 4 vCPUs (AMD EPYC, Intel Xeon)."]}